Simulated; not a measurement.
{"formula": "RuGe", "space_group": "Pnma", "property": "band gap", "method": {"name": "HSE06, without phonons or spin–orbit coupling", "program": "dft", "known_error": "In our tests HSE06 closed several narrow gaps, of up to 0.3 eV, and an optical one of 0.75 eV. A zero can also be false where the real crystal has a lower symmetry."}, "caution": "The crystal's structure or ground state is in some doubt; see the notes after the results.", "structure": {"cell": {"a": 5.929, "b": 3.074, "c": 6.455}, "sites": [["Ru", "4c", 0.0085, 0.25, 0.1968], ["Ge", "4c", 0.1901, 0.25, 0.5562]], "relaxed_in": "r²SCAN", "starting_structure": "a calculated one from the Alexandria database"}, "values": {"band_gap_eV": 0.0}, "measured": ["Measured on RuGe (B20 cubic, P213): band gap 0.15 eV (ceramic, electrical resistivity)."], "ground_state": {"method": "r²SCAN", "program": "dft", "energy_above_hull_meV_per_atom": 56, "band_gap_eV": 0.0, "magnetic_order": "none"}, "notes_on_the_results": {"notes": ["The remaining notes are on the crystal's structure and ground state.", "Another structure of this formula, one from the Materials Project in space group P2_13, lies 49 meV per atom below the crystal."]}, "run_times": {"this_property": ["HSE06 single point with band energies (8 atoms, 162 k-points, bands at 12 k-points): 31 s on 16 vCPUs (AMD EPYC)."]}}